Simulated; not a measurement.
{"formula": "AgAuCl4", "space_group": "C2/c", "property": "point defect", "of": {"defect": "Ag vacancy"}, "method": {"name": "HSE06 supercell at one k-point, with the atoms held where r²SCAN+rVV10 left them after a search in PBEsol, and corrected for its size", "program": "VASP 6.6.1, with our DFT code for the band gap and the permittivities, and pydefect 0.10.1 for the correction", "known_error": "This sort of defect wasn't checked systematically, but donors' levels deeper than 0.1 eV were 0.3 eV from measured ones on average, and anion vacancies' 0.5 eV; it binds localised holes less deeply than our study in r²SCAN, by up to 2 eV in the widest gaps."}, "notes": ["Charges from +1 to −1 were calculated, in a supercell of 60 atoms whose images lie 11.8 Å apart. There, at one mean-value k-point, away from Γ, VASP relaxed six defect structures with PBEsol, and then, with r²SCAN+rVV10, the best at each charge that the defect held. A relaxation stops, often at its first step in the second functional, once it is predicted to gain under 4 meV more in the first or 8 meV in the second, and that gain is counted. One that runs out of steps may have up to 50 meV left. The size correction (after Kumagai and Oba) uses a static permittivity of 5.8 to 8.4 by axis.", "The remaining notes are on the crystal's structure and ground state.", "r²SCAN+rVV10 puts Cu's and Ag's filled d levels too high, so such a compound's gap is typically 1 to 2 eV too narrow, and can close."], "caution": "Some of these results are doubtful; see the notes after them.", "values": {"host_band_gap_eV": 1.77, "stable_charges": [0, -1], "further_charges_may_be_stable": true, "transition_levels": [{"charges": "0/-1", "above_valence_band_eV": null, "below_conduction_band_eV": null}]}, "structure": {"cell": {"a": 12.405, "b": 4.024, "c": 13.041, "beta": 117.84}, "sites": [["Ag", "4e", 0, 0.4836, 0.25], ["Au", "4a", 0, 0, 0], ["Cl", "8f", 0.1206, 0.016, 0.4087], ["Cl", "8f", 0.1404, 0.3197, 0.6502]], "relaxed_in": "r²SCAN+rVV10", "starting_structure": "a measured one from the Crystallography Open Database"}, "ground_state": {"method": "r²SCAN+rVV10", "program": "our DFT code", "energy_above_hull_meV_per_atom": 0, "magnetic_order": "none"}, "notes_on_the_results": {"notes": ["VASP then ran HSE06 on two of the defect's structures and on the perfect cell, with the atoms held. Those are the states that were stable in r²SCAN or might become so, and the hybrid hasn't tested any other charge. The valence-band top is the perfect cell's highest level, moved by r²SCAN's step from its k-point to the true top, and the gap of 1.8 eV is HSE06's by our DFT code. These values leave out spin–orbit coupling, which widens the ground state's gap by 0.03 eV.", "As the Fermi level rises through the gap, the defect's charge goes from 0 to −1. (0/−1) isn't settled: at a charge of 0, the study in r²SCAN, with self-interaction taken out, traps its hole, and the hybrid binds it less than that study does, and by under 0.6 eV if at all, on a structure from that study. It isn't known whether the defect can turn positive.", "Counting from the valence-band top, the study from r²SCAN+rVV10's energies, in the same gap, has (0/−1) at 0.87 eV. That study's energy at a charge of 0 isn't plain r²SCAN's, whose self-interaction tends to spread a carrier. The trapped hole's energy is taken from its orbital, as calculated in the same structure without that carrier.", "At a charge of −1, its 6 nearest Cl (at first 2.68 to 2.87 Å away) move about 0.05 Å outwards.", "With self-interaction taken out, the study in r²SCAN traps a hole 0.87 eV from the valence-band top, at a charge of 0. Methods can differ by half an eV or more on such a carrier, even on one structure.", "These further numbers aren't settled. A state at a charge of 0 isn't counted, since a carrier is bound less than in r²SCAN with its self-interaction taken out. If it is counted, then by HSE06's own states, at 0 and −1, (0/−1) lies 0.51 eV above the valence-band top.", "No starting structure put a second hole into the first one's distortion, so a state with two may lie lower than any here, which would deepen its level or add one."]}, "run_times": {"this_property": ["Our DFT code, r²SCAN single point, 2 runs (12 atoms): 18 s (36 k-points) and 40 s (162 k-points) on 4 vCPUs (AMD EPYC).", "Our DFT code, r²SCAN single point with band energies (12 atoms, 108 k-points, bands at 146 k-points): 13 s on 16 vCPUs (AMD EPYC).", "Our DFT code, r²SCAN single point with band energies (12 atoms, 108 k-points, bands at 5 k-points): 27 s on 4 vCPUs (AMD EPYC).", "Our DFT code, HSE06 single point with band energies (12 atoms, 64 k-points, bands at 1 k-point): 3.6 min on 16 vCPUs (Intel Xeon).", "Our DFT code, r²SCAN single point with band energies (12 atoms, 100 k-points, bands at 4 k-points): 12 s on 4 vCPUs (Intel Xeon).", "Our DFT code, r²SCAN DFPT Γ-point phonons, permittivity and Born charges with their ground state (12 atoms, 162 k-points, further k-points of its own for the field's response): 90 s on 16 vCPUs (Intel Xeon).", "pydefect, finite-size charge corrections, 12 runs: 1 to 4 s each on 4 vCPUs, summing to 32 s.", "Its runs, timed or not, include those on the perfect crystal, and the semilocal search for the defect's structures."]}}